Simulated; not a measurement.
{"series": "Zr(CH3NCH2)(N(CH3)2)3*, on the clean faces of conductors", "what_changes": "the face", "about": "These values are gathered from the members' own records, and the series may have further members that aren't given here. A pair of members is compared in the methods that have both. The methods disagree on it if two put it in opposite orders, each by more than any stated margin, and it's otherwise too close to tell if one is within that margin. Signs are counted likewise. A percentage is null where the mean size is within the margin. Agreement between methods doesn't show that they're right.", "quantities": [{"quantity": "the energy of Zr(solid) + 8 CH4(g) + 4 NH3(g) → Zr(CH3NCH2)(N(CH3)2)3* + 10.5 H2(g), in eV", "methods_and_checks": ["Plane-wave PAW DFT. rev-vdW-DF2 made the structures and vibrations, from starts that learned potentials proposed, and r²SCAN+rVV10, optB88-vdW and RPBE are single points on those structures. optB88-vdW is close kin to rev-vdW-DF2, so their agreement shows little, and RPBE has no dispersion, so it binds large fragments too weakly. A star marks what is adsorbed. Each fragment is alone in its cell on a clean face, where a film that grows is crowded and rough. Energies are electronic, with no zero-point energy unless they say so. Against 9 binding energies of H, O and small molecules on Ru, Rh and Ir, derived from measurements, the mean absolute error was 0.33 eV (29% of the mean size) in rev-vdW-DF2, 0.49 (43%) in r²SCAN+rVV10, 0.33 (29%) in optB88-vdW and 0.29 (25%) in RPBE. In rev-vdW-DF2, all of them were too strong. RPBE's error is mostly that of NH₃ and two alkanes, which it binds too weakly or not at all. In rev-vdW-DF2, 7 differences between them of over 0.2 eV (0.61 on average) were 25% off, and 100% had the right sign. So rev-vdW-DF2 missed our pass mark (0.2 eV and 25%, with differences under 50% off and 85% right in sign). Trends between faces are barely tested. No measured case had a halogen, a precursor or a large ligand, or was on Mo or a compound. In all 26 whole reactions that were checked against tabulated enthalpies (of metal halides, carbonyls and RuO₄), all four methods put the way from the gaseous precursor to the film too far uphill, by a mean 1.6 to 1.9 eV a molecule (47% to 57% of the mean size). Their spread doesn't show this error, and how it's shared among the steps is unknown."], "members": [{"member": "D0₂₃-ZrAl₃(110)", "rev-vdW-DF2": 3.32, "r²SCAN+rVV10": 3.96, "optB88-vdW": 2.87, "RPBE": 7.48}, {"member": "ZrSi₂(021)", "rev-vdW-DF2": 3.35, "r²SCAN+rVV10": 3.93, "optB88-vdW": 2.99, "RPBE": 7.84}], "agreement": {"margin": 0.05, "all methods but RPBE": {"on_each_member's_sign": {"agree": 2, "disagree": 0}, "on_each_pair's_order": {"agree": 0, "disagree": 0, "too_close_to_tell": 1}}, "all methods": {"on_each_member's_sign": {"agree": 2, "disagree": 0}, "on_each_pair's_order": {"agree": 0, "disagree": 0, "too_close_to_tell": 1}}, "r²SCAN+rVV10 against rev-vdW-DF2": {"on_each_member's_sign": {"agree": 2, "disagree": 0}, "on_each_pair's_order": {"agree": 0, "disagree": 0, "too_close_to_tell": 1}, "mean_difference": 0.61, "mean_absolute_difference_as_percent_of_the_mean_size": 18.3, "mean_absolute_difference_in_changes_between_members_as_percent_of_their_mean_size": null}, "optB88-vdW against rev-vdW-DF2": {"on_each_member's_sign": {"agree": 2, "disagree": 0}, "on_each_pair's_order": {"agree": 0, "disagree": 0, "too_close_to_tell": 1}, "mean_difference": -0.405, "mean_absolute_difference_as_percent_of_the_mean_size": 12.1, "mean_absolute_difference_in_changes_between_members_as_percent_of_their_mean_size": null}, "RPBE against rev-vdW-DF2": {"on_each_member's_sign": {"agree": 2, "disagree": 0}, "on_each_pair's_order": {"agree": 0, "disagree": 0, "too_close_to_tell": 1}, "mean_difference": 4.33, "mean_absolute_difference_as_percent_of_the_mean_size": 129.7, "mean_absolute_difference_in_changes_between_members_as_percent_of_their_mean_size": null}}}]}